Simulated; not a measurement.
{"formula": "TlWSbO6", "space_group": "Ima2", "property": "band gap", "method": {"name": "HSE06, without phonons or spin–orbit coupling, but for the values that name the coupling", "program": "dft"}, "notes": ["The change that spin–orbit coupling makes to the gap is from HSE06 made self-consistent with it.", "Coordinates of k are in the reciprocal axes of the conventional cell."], "structure": {"cell": {"a": 7.205, "b": 10.137, "c": 7.501}, "sites": [["Tl", "4b", 0.25, 0.1474, 0], ["W", "4b", 0.25, 0.7382, 0.1857], ["Sb", "4a", 0, 0, 0.4045], ["O", "4b", 0.25, 0.0767, 0.397], ["O", "4b", 0.25, 0.6831, 0.4088], ["O", "8c", 0.0643, 0.6289, 0.716], ["O", "8c", 0.0637, 0.6279, 0.0922]], "relaxed_in": "r²SCAN", "starting_structure": "a calculated one from the Materials Project"}, "values": {"band_gap_eV": 4.17, "gap_type": "indirect", "valence_top_at": "zone-boundary point k = (0, 1, 0)", "conduction_bottom_at": "Γ", "least_direct_gap_eV": 4.37, "least_direct_gap_at": "zone-boundary point k = (0.5, 0.5, 0)", "band_gap_with_spin_orbit_eV": 4.16, "least_direct_gap_with_spin_orbit_eV": 4.31}, "ground_state": {"method": "r²SCAN", "program": "dft", "energy_above_hull_meV_per_atom": 0, "band_gap_eV": 3.36, "band_gap_with_spin_orbit_eV": 3.35, "magnetic_order": "none"}, "notes_on_the_results": {"on_the_method": {"known_error": "In our tests on 35 oxides of early transition metals to which it gave over 4 eV, HSE06's gap was always wider than the measured one, mostly an edge of absorption, by 1.0 eV on average."}}, "run_times": {"this_property": ["HSE06 single point with band energies, 2 runs (18 atoms): 21 s (16 k-points, bands at 3 k-points) and 39 s (3×3×3 k-mesh, bands at 8 k-points) on 16 vCPUs (Intel Xeon).", "HSE06+SOC single point with band energies (18 atoms, 16 k-points, bands at 3 k-points): 5.9 min on 16 vCPUs (Intel Xeon).", "Together these used 1.8 vCPU-hours."]}}